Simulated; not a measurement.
{"title": "Si₂H₆(g) → SiH₃* + SiH₃*, at two neighbouring rebonded atoms at a step's foot (bare Si and bare Ge) on otherwise H-covered Si(001)-2×1 with rebonded SB steps", "sort": "dissociative adsorption", "process": "epitaxy on Si from the vapour, or its doping, pretreatment or contamination", "equation": "Si₂H₆(g) → SiH₃* + SiH₃*", "surface": "H-covered Si(001)-2×1 with rebonded SB steps: a strip of the top layer, three dimers long, that repeats every eight surface spacings. The steps cross its dimer rows, and the lower terrace's first atoms are bonded to their edges. Each dangling bond bears H, except at the reacting site. The site is two neighbouring rebonded atoms at a step's foot (Si and Ge), which are bare. What it costs to uncover a site isn't counted. In the equation, * marks a group on the surface.", "molecules": ["disilane"], "series": [{"series": "dissociative adsorption, as the face changes (reaction: Si₂H₆(g) → SiH₃* + SiH₃*; crystal: Si; cover of the other sites: H; site's atoms: Si and Ge)", "what_changes": "the face", "here": "(001)-2×1 with rebonded SB steps, at two neighbouring rebonded atoms at a step's foot (bare Si and bare Ge)"}, {"series": "dissociative adsorption, as the site's atoms change (reaction: Si₂H₆(g) → SiH₃* + SiH₃*; crystal: Si; face: (001)-2×1 with rebonded SB steps; cover of the other sites: H; site: two neighbouring rebonded atoms at a step's foot)", "what_changes": "the site's atoms", "here": "at two neighbouring rebonded atoms at a step's foot (bare Si and bare Ge)"}, {"series": "dissociative adsorption, as the reaction changes (crystal: Si; face: (001)-2×1 with rebonded SB steps; cover of the other sites: H; at two neighbouring rebonded atoms at a step's foot (bare Si and bare Ge))", "what_changes": "the reaction", "here": "Si₂H₆(g) → SiH₃* + SiH₃*"}], "method": {"slab": "The slab has 7 atomic layers, and was built at the bulk's r²SCAN+rVV10 lattice constants. Its lowest two layers are held, as is the underside's ending of H. The top's reconstruction and cover were chosen, and weren't tested against others. For this record DFT relaxed all but the 128 held atoms of the slab's 294 (GeSi₂₀₃H₉₀), in a periodic cell of 15.37 by 30.75 Å at 90° (4.73 nm²) that is 25 Å high.", "dft": "Plane-wave PAW DFT in our DFT code, with a cutoff of 510 eV (around which the plane waves fade out), the single k-point (0.25, 0.25), Gaussian smearing of 0.02 eV and a dipole correction. Each gas is one molecule in a box, at the same cutoff. Structures were converged on r²SCAN+rVV10's own forces, to 0.03 eV/Å unless a doubt says otherwise, by our optimiser, in which a learned potential only chooses the next point. Each energy is then a single point with a search for lower electronic states, magnetic ones included. The values in HSE06-D3(BJ), rev-vdW-DF2 and RPBE are such single points on r²SCAN+rVV10's structures, and not those methods' own minima or saddles. RPBE has no dispersion term, so can put a state that dispersion binds, as it does a large adsorbed molecule, far too high.", "search": "Paths were searched with the potential PET-MAD (PET-MAD-S 1.6, learned from r²SCAN without spin), with D3(BJ) added. From 2 choices of reacting atoms it relaxed 98 poses with the bonds half made, tried to climb from 12 of them to saddles, and drove the bonds from 10 other starts, and found 9 paths, repeats included. The choices were of these sorts: SiH₃ goes to the Si atom and SiH₃ to the Ge atom; SiH₃ goes to the Ge atom and SiH₃ to the Si atom. 5 of the lowest paths were then tried in DFT. The record gives one that runs downhill from the gas if there is one, and otherwise the lowest, preferring those without side reactions. Each saddle has a negative curvature in DFT, and was followed down on both sides. A lower path, or another reaction altogether, may exist. Any barrier between the gas and the path's start wasn't searched for in DFT.", "zero_point_terms": "They are harmonic, from the vibrations of 15 atoms at and around the reacting bonds, with all the others held. Each is for r²SCAN+rVV10's own states, and needn't suit a method whose value is between others."}, "known_errors": ["This sort of step missed our check against measurements. Against 3 measured activation energies of hydrides' and HCl's sticking on Si(001) and Ge(001), with zero-point terms added and the lowest of our mechanisms for each, r²SCAN+rVV10 was off by 0.33 eV on average (98% of their mean size), and too low in each. On the same structures the error was 0.26 eV (77%) in HSE06-D3(BJ), 0.21 eV (62%) in rev-vdW-DF2, 0.19 eV (57%) in RPBE. An apparent activation energy of sticking is only a rough measure of the saddle's energy from the gas.", "In 94 random steps of this kind, a second search with two to four times the tries found a path more than 0.1 eV lower, or one with no barrier, in 6, where barriers averaged 1.0 eV. Six slower ones hadn't ended, and neither search can find a mechanism that wasn't among its routes.", "On our structures, mostly of non-metals, VASP's single points repeated 133 of r²SCAN+rVV10's barriers to 0.008 eV on average (1% of their mean size), and 159 reaction energies to 0.012 eV (1%). A finer k-mesh moved such values by under 0.01 eV on average (under 1%), and by 0.17 eV at most.", "Energies are electronic ones, extrapolated to no smearing, with no zero-point, thermal or entropy terms and no spin–orbit coupling. They hold for this slab and coverage, and the slab's size wasn't varied for this case."], "reacting_bonds": {"site_and_mechanism": "SiH₃ goes to the Si atom and SiH₃ to the Ge atom", "bonds_to_form": ["Si295–Si23", "Si296–Ge24"], "bonds_to_break": ["Si295–Si296"]}, "outcome": "One saddle was found on the path.", "values": [{"quantity": "barrier", "definition": "The energy of the saddle less that of the adsorbed complex. The path itself starts 0.19 eV above the latter, and no barrier between those two was calculated.", "eV": {"r²SCAN+rVV10": 0.35, "HSE06-D3(BJ)": 0.36, "rev-vdW-DF2": 0.37, "RPBE": 0.48}, "agreement": "The slab's 3 methods with dispersion span 0.02 eV, or 6% of r²SCAN+rVV10's value.", "zero_point_term_to_add_eV": {"r²SCAN+rVV10": 0.0}}, {"quantity": "saddle's energy from the gas", "definition": "The energy of the saddle less that of the reactants apart. It's negative where the saddle lies below the gas's level.", "eV": {"r²SCAN+rVV10": -0.17, "HSE06-D3(BJ)": -0.36, "rev-vdW-DF2": -0.35, "RPBE": 0.47}, "agreement": "The slab's 3 methods with dispersion agree on the sign, and span 0.19 eV, or 112% of r²SCAN+rVV10's value. RPBE, without dispersion, has the opposite sign to r²SCAN+rVV10.", "zero_point_term_to_add_eV": {"r²SCAN+rVV10": 0.01}}, {"quantity": "reverse barrier", "definition": "The energy of the saddle less that of the path's end.", "eV": {"r²SCAN+rVV10": 2.35, "HSE06-D3(BJ)": 2.39, "rev-vdW-DF2": 2.11, "RPBE": 2.3}, "agreement": "The slab's 3 methods with dispersion span 0.28 eV, or 12% of r²SCAN+rVV10's value.", "zero_point_term_to_add_eV": {"r²SCAN+rVV10": -0.03}}, {"quantity": "adsorption energy", "definition": "The energy of the adsorbed complex less that of the reactants apart. It's negative where the gas binds, before it reacts. Only places near the reacting sites were searched.", "eV": {"r²SCAN+rVV10": -0.53, "HSE06-D3(BJ)": -0.72, "rev-vdW-DF2": -0.72, "RPBE": -0.02}, "agreement": "The slab's 3 methods with dispersion agree on the sign, and span 0.19 eV, or 36% of r²SCAN+rVV10's value.", "zero_point_term_to_add_eV": {"r²SCAN+rVV10": 0.01}}, {"quantity": "reaction energy", "definition": "The energy of the path's end less that of the reactants apart. It's negative where the step releases energy. The product is the minimum in which this path ends, and may not be the lowest.", "eV": {"r²SCAN+rVV10": -2.52, "HSE06-D3(BJ)": -2.75, "rev-vdW-DF2": -2.46, "RPBE": -1.84}, "agreement": "The slab's 3 methods with dispersion agree on the sign, and span 0.29 eV, or 12% of r²SCAN+rVV10's value. RPBE, without dispersion, has the same sign as r²SCAN+rVV10.", "zero_point_term_to_add_eV": {"r²SCAN+rVV10": 0.04}}], "rate_constants": {"about": "log₁₀ of rates in s⁻¹ over one saddle at one site, by harmonic transition-state theory. Each takes its method's energies, and r²SCAN+rVV10's quantum vibrations of the atoms that the zero-point terms cover, with those under 50 cm⁻¹ raised to that. The spread is that of the methods with dispersion. It isn't the whole error, since tunnelling, other paths, anharmonic motion and the other atoms' entropy are left out. None is given where a barrier is too low for the theory, or from a molecule that the method binds by under 3kT. They haven't been checked against measurements, and aren't rates of growth or etching.", "tables": [{"of": "From the gas over the saddle. It's for a free site and an ideal gas at 1 Torr, and holds while adsorbed molecules mostly desorb again. None is given where they would mostly fill the site.", "rates": [{"celsius": 400, "log10_per_second": {"r²SCAN+rVV10": 2.6, "HSE06-D3(BJ)": 4.0, "rev-vdW-DF2": 4.0, "RPBE": -2.2}, "spread_in_decades": 1.4}, {"celsius": 600, "log10_per_second": {"r²SCAN+rVV10": 2.5, "HSE06-D3(BJ)": 3.6, "rev-vdW-DF2": 3.6, "RPBE": -1.2}, "spread_in_decades": 1.1}, {"celsius": 800, "log10_per_second": {"r²SCAN+rVV10": 2.5, "HSE06-D3(BJ)": 3.4, "rev-vdW-DF2": 3.3, "RPBE": -0.5}, "spread_in_decades": 0.9}, {"celsius": 1000, "log10_per_second": {"r²SCAN+rVV10": 2.5, "HSE06-D3(BJ)": 3.2, "rev-vdW-DF2": 3.2, "RPBE": 0.0}, "spread_in_decades": 0.7}]}, {"of": "From the adsorbed complex over the saddle. The molecule can desorb instead, so this doesn't rank gases by how readily they react.", "rates": [{"celsius": 400, "log10_per_second": {"r²SCAN+rVV10": 9.5, "HSE06-D3(BJ)": 9.5, "rev-vdW-DF2": 9.4, "RPBE": null}, "spread_in_decades": 0.1}, {"celsius": 600, "log10_per_second": {"r²SCAN+rVV10": 10.1, "HSE06-D3(BJ)": 10.1, "rev-vdW-DF2": 10.1, "RPBE": null}, "spread_in_decades": 0.0}, {"celsius": 800, "log10_per_second": {"r²SCAN+rVV10": 10.5, "HSE06-D3(BJ)": 10.5, "rev-vdW-DF2": 10.5, "RPBE": null}, "spread_in_decades": 0.0}, {"celsius": 1000, "log10_per_second": {"r²SCAN+rVV10": 10.8, "HSE06-D3(BJ)": 10.8, "rev-vdW-DF2": 10.7, "RPBE": null}, "spread_in_decades": 0.1}]}, {"of": "Backwards from the path's end over the saddle.", "rates": [{"celsius": 400, "log10_per_second": {"r²SCAN+rVV10": -5.3, "HSE06-D3(BJ)": -5.6, "rev-vdW-DF2": -3.5, "RPBE": -4.9}, "spread_in_decades": 2.1}, {"celsius": 600, "log10_per_second": {"r²SCAN+rVV10": -1.3, "HSE06-D3(BJ)": -1.5, "rev-vdW-DF2": 0.1, "RPBE": -1.0}, "spread_in_decades": 1.6}, {"celsius": 800, "log10_per_second": {"r²SCAN+rVV10": 1.2, "HSE06-D3(BJ)": 1.0, "rev-vdW-DF2": 2.4, "RPBE": 1.4}, "spread_in_decades": 1.4}, {"celsius": 1000, "log10_per_second": {"r²SCAN+rVV10": 2.9, "HSE06-D3(BJ)": 2.8, "rev-vdW-DF2": 3.9, "RPBE": 3.1}, "spread_in_decades": 1.1}]}]}, "notes": ["HSE06-D3(BJ)'s values are less sure, since the program warned of the saddle and the adsorbed complex (dispersion reference change)."], "states": {"about": "All of these are r²SCAN+rVV10's, unless a key names another method. An atom's number is its place in the cell, and a bonded neighbour is any atom within about 1.3 times the sum of the covalent radii, which at a saddle can be a mere contact. Energies count from the surface before the step, with any arriving gas far away. An imaginary wavenumber is from DFT's curvature along a direction that the optimiser's model gave, so its size is a lower limit. Stiff vibrations are the harmonic ones above 1300 cm⁻¹, of the atoms around the reacting bonds alone. Bader's charges are left out where their basins were doubtful, and on a slab with covalent bonds between like atoms, where their signs can mislead. Löwdin's are on another scale, and are too positive by the electrons that their orbitals miss, as their mean shows. Atoms' moments are Hirshfeld's. A slab's gap and edges are those of the whole thin slab at its k-points, surface states and underside included, so they aren't the material's own. Those points omit Γ, so they can overstate even the slab's gap, and serve only to compare states. Where a molecule has no bound empty level, its LUMO is a state of its box. The dipole is the whole cell's, and is positive where its positive end is on top.", "in_order": [{"state": "the surface before the step", "is": "a minimum", "bonded_neighbours_Å": {"Si23": "Si55 2.37, Si54 2.38, Si27 2.51", "Ge24": "Si55 2.44, Si56 2.44, Si28 2.58"}, "loewdin_charges_e": {"Si23": 0.04, "Ge24": -0.03, "mean of all atoms": 0.04}, "moments_muB": {"cell": 0.0, "Si23": -0.58, "Ge24": 0.53}, "gap_eV": {"r²SCAN+rVV10": 1.03, "HSE06-D3(BJ)": 1.36}, "band_edges_from_the_vacuum_eV": {"r²SCAN+rVV10": {"highest_filled": -5.07, "lowest_empty": -4.04}, "HSE06-D3(BJ)": {"highest_filled": -5.24, "lowest_empty": -3.88}}, "dipole_e_Å": 0.46}, {"state": "the arriving gas", "is": "a molecule of Si₂H₆", "lengths_Å": {"Si295–Si296": 2.34}, "stiff_vibrations_per_cm": [2209, 2214, 2215, 2216, 2224, 2225], "bonded_neighbours_Å": {"Si295": "H300 1.48, H301 1.48, H302 1.48, Si296 2.34", "Si296": "H299 1.48, H298 1.48, H297 1.48, Si295 2.34"}, "loewdin_charges_e": {"Si295": 0.4, "Si296": 0.4, "mean of all atoms": 0.05}, "homo_lumo_gap_eV": {"r²SCAN+rVV10": 7.19, "HSE06-D3(BJ)": 7.45}}, {"state": "the adsorbed complex", "is": "a minimum off the path, the lowest that was found with the gas whole, which may lie at another site", "energy_eV": -0.53, "lengths_Å": {"Si295–Si296": 2.34, "H298–Si23": 1.75, "Si296–Si23": 3.2}, "stiff_vibrations_per_cm": [1821, 2193, 2210, 2220, 2247, 2253], "bonded_neighbours_Å": {"Si23": "H298 1.75, Si55 2.35, Si54 2.38, Si27 2.50", "Si295": "H302 1.48, H301 1.48, H300 1.49, Si296 2.34", "Si296": "H297 1.48, H299 1.49, H298 1.57, Si295 2.34", "H298": "Si296 1.57, Si23 1.75"}, "loewdin_charges_e": {"Si23": 0.25, "Si295": 0.41, "Si296": 0.5, "H298": -0.1, "mean of all atoms": 0.04}, "gap_eV": {"r²SCAN+rVV10": 1.13, "HSE06-D3(BJ)": 1.5}, "dipole_e_Å": 0.79, "other_bonds_since_the_reactants": "Si23–H298 formed"}, {"state": "the path's start", "is": "a minimum", "energy_eV": -0.33, "lengths_Å": {"Si295–Si23": 3.66, "Si296–Ge24": 3.72, "Si295–Si296": 2.35}}, {"state": "the saddle", "is": "a saddle", "energy_eV": -0.17, "lengths_Å": {"Si295–Si23": 2.82, "Si296–Ge24": 3.14, "Si295–Si296": 2.4}, "angles_deg": {"Si296–Si295–Si23": 80, "Si295–Si296–Ge24": 83}, "imaginary_wavenumber_per_cm": 99, "stiff_vibrations_per_cm": [2072, 2126, 2154, 2190, 2200, 2220], "bonded_neighbours_Å": {"Si23": "Si55 2.35, Si54 2.39, Si27 2.51, Si295 2.82", "Ge24": "Si55 2.43, Si56 2.49, Si28 2.61", "Si295": "H300 1.48, H302 1.49, H301 1.51, Si296 2.40, Si23 2.82", "Si296": "H297 1.48, H298 1.48, H299 1.50, Si295 2.40"}, "loewdin_charges_e": {"Si23": 0.1, "Ge24": -0.12, "Si295": 0.35, "Si296": 0.4, "mean of all atoms": 0.04}, "gap_eV": {"r²SCAN+rVV10": 0.96, "HSE06-D3(BJ)": 1.2}, "dipole_e_Å": 0.42}, {"state": "the path's end", "is": "a minimum", "energy_eV": -2.52, "lengths_Å": {"Si295–Si23": 2.34, "Si296–Ge24": 2.38, "Si295–Si296": 4.27}, "stiff_vibrations_per_cm": [2189, 2200, 2207, 2210, 2219, 2223], "bonded_neighbours_Å": {"Si23": "Si295 2.34, Si55 2.38, Si54 2.39, Si27 2.52", "Ge24": "Si296 2.38, Si55 2.43, Si56 2.44, Si28 2.56", "Si295": "H301 1.48, H302 1.49, H300 1.49, Si23 2.34", "Si296": "H299 1.48, H297 1.48, H298 1.49, Ge24 2.38"}, "loewdin_charges_e": {"Si23": 0.02, "Ge24": -0.08, "Si295": 0.41, "Si296": 0.43, "mean of all atoms": 0.04}, "gap_eV": {"r²SCAN+rVV10": 1.42, "HSE06-D3(BJ)": 1.86}, "dipole_e_Å": 0.47}]}, "structures": {"about": "Positions in Å of the reacting groups and the atoms that hold them, with the vacuum along +z. The slab is periodic in its plane, so two bonded atoms may be printed a cell apart. The minima and saddles are r²SCAN+rVV10's.", "the path's start": "Si23 7.76 10.75 13.34; Ge24 11.55 10.52 14.09; Si27 7.75 13.22 13.52; Si28 11.48 13.14 13.62; Si54 5.74 9.85 12.52; Si55 9.74 9.79 12.56; Si56 13.42 9.87 12.58; Si295 8.51 8.26 15.92; Si296 9.03 10.36 16.83; H297 10.21 10.26 17.73; H298 9.28 11.41 15.80; H299 7.86 10.79 17.64; H300 9.52 7.78 14.94; H301 8.45 7.30 17.05; H302 7.18 8.28 15.26", "the saddle": "Si23 7.77 10.66 13.57; Ge24 11.45 10.58 13.91; Si27 7.75 13.17 13.55; Si28 11.48 13.17 13.58; Si54 5.76 9.85 12.57; Si55 9.66 9.83 12.44; Si56 13.43 9.86 12.59; Si295 8.60 8.96 15.65; Si296 9.59 11.01 16.40; H297 10.77 10.81 17.27; H298 9.66 12.27 15.62; H299 8.43 11.20 17.34; H300 9.24 8.08 14.63; H301 9.07 8.42 16.98; H302 7.13 8.73 15.75", "the path's end": "Si23 7.69 10.61 13.75; Ge24 11.51 10.62 13.80; Si27 7.75 13.13 13.58; Si28 11.47 13.17 13.56; Si54 5.76 9.89 12.53; Si55 9.58 9.84 12.53; Si56 13.48 9.87 12.55; Si295 7.46 9.58 15.84; Si296 11.69 10.14 16.12; H297 11.58 8.70 16.44; H298 13.02 10.64 16.55; H299 10.65 10.90 16.86; H300 6.67 8.34 15.63; H301 8.77 9.19 16.44; H302 6.74 10.44 16.80"}, "run_times": ["relaxations with the learned potential PET-MAD and D3(BJ) (294 atoms): 78 s on 8 vCPUs (Intel Xeon).", "r²SCAN+rVV10 relaxation in our DFT code, with the learned potential PET-MAD choosing the steps, 10 runs (294 to 302 atoms): 326 to 1,632 s each on 16 vCPUs (AMD EPYC, Intel Xeon).", "a run of our DFT code that needed more memory, 16 runs (294 to 302 atoms): 164 to 3,012 s each on 16 vCPUs (AMD EPYC).", "r²SCAN+rVV10 single point in our DFT code, with a search for lower electronic states, 13 runs (294 to 302 atoms): 215 to 1,033 s each on 32 vCPUs (AMD EPYC, Intel Xeon).", "search for the step's paths with the learned potential PET-MAD and D3(BJ) (302 atoms): 12,628 s on 16 vCPUs (AMD EPYC).", "r²SCAN+rVV10 relaxation of a molecule in our DFT code, with the learned potential PET-MAD choosing the steps (8 atoms): 16 s on 8 vCPUs (AMD EPYC).", "r²SCAN+rVV10 single point of a molecule in our DFT code, with a search for lower electronic states (8 atoms): 25 s on 8 vCPUs (AMD EPYC).", "r²SCAN+rVV10 search for saddles and their ends in our DFT code, with the learned potential PET-MAD choosing the steps (302 atoms): 6,160 s on 32 vCPUs (AMD EPYC).", "rev-vdW-DF2 single point of a molecule in our DFT code, with a search for lower electronic states (8 atoms): 11 s on 8 vCPUs (AMD EPYC).", "RPBE single point of a molecule in our DFT code, with a search for lower electronic states (8 atoms): 6 s on 8 vCPUs (AMD EPYC).", "HSE06-D3(BJ) single point of a molecule in our DFT code, with a search for lower electronic states (8 atoms): 13 s on 8 vCPUs (AMD EPYC).", "rev-vdW-DF2 single point in our DFT code, with a search for lower electronic states (294 atoms): 429 s on 32 vCPUs (Intel Xeon).", "RPBE single point in our DFT code, with a search for lower electronic states (294 atoms): 931 s on 16 vCPUs (AMD EPYC).", "HSE06-D3(BJ) single point in our DFT code, with a search for lower electronic states (294 atoms): 44 s on one H200.", "rev-vdW-DF2 single points on 3 structures in our DFT code, with a search for lower electronic states (302 atoms): 615 s on 32 vCPUs (AMD EPYC).", "RPBE single points on 3 structures in our DFT code, with a search for lower electronic states (302 atoms): 1,291 s on 16 vCPUs (AMD EPYC).", "HSE06-D3(BJ) single points on 3 structures in our DFT code, with a search for lower electronic states (302 atoms): 195 s on one H200.", "r²SCAN+rVV10 force constants by finite differences in our DFT code, 4 runs (294 to 302 atoms): 4,563 to 7,371 s each on 16 vCPUs (AMD EPYC).", "r²SCAN+rVV10 force constants by finite differences in our DFT code (8 atoms): 80 s on 8 vCPUs (AMD EPYC)."]}